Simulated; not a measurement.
{"formula": "Cs3RbCd2F9", "space_group": "P-3m1", "property": "magnetic ground state among collinear orders", "method": {"name": "r²SCAN", "program": "dft", "known_error": "On oxides and halides that come out as metals without a U in our tests, it told rightly whether a magnet has a net moment or is an antiferromagnet in 25 of 44, and gave moments to 32 of 38 that have no magnetic order. Its competing phases and elements may have used any of our builds. Put on one zero, their energies agreed within 0.13 meV per atom in nine of ten, but about one magnetic run in fifty ended in another state."}, "notes": ["The moments are spins alone, and a site's is that within a sphere whose radius is about 0.4 of its atom's shortest bond.", "A label such as F1 counts that element's sites, in the structure's order.", "Without a U, r²SCAN can turn an insulating oxide or halide with moments into a metal.", "r²SCAN can give a metal moments that are too large, or that the real one lacks, and can choose the wrong order."], "caution": "Some of these results are doubtful; see the notes after them.", "values": {"magnetic_order": "ferromagnetic", "kind_of_order_is_decided_in_this_method": false, "net_moment_μB_per_formula_unit": 1.0, "magnetisation_T": 0.039, "site_moments_μB": {"Cd": 0.11, "F1": 0.09, "F2": 0.09}, "spin_polarisation_at_fermi_level_percent": -100, "whole_band_gap_of_the_insulating_spin_eV": 5.39, "list_of_orders": [{"order": "parallel spins", "energy_meV_per_magnetic_atom": 0}, {"order": "no moments", "energy_meV_per_magnetic_atom": 32}]}, "structure": {"cell": {"a": 6.514, "c": 8.153}, "sites": [["Cs", "1a", 0, 0, 0], ["Cs", "2d", "1/3", "2/3", 0.3406], ["Rb", "1b", 0, 0, 0.5], ["Cd", "2d", "1/3", "2/3", 0.8544], ["F", "3e", 0.5, 0, 0], ["F", "6i", 0.1801, 0.8199, 0.7006]], "relaxed_in": "r²SCAN", "starting_structure": "a calculated one from the Alexandria database"}, "ground_state": {"method": "r²SCAN", "program": "dft", "energy_above_hull_meV_per_atom": 20}, "notes_on_the_results": {"notes": ["By their coarse meshes of k-points, the list's energies can be several meV off.", "The polarisation is averaged over about 0.1 eV, and is negative since it favours the minority spin.", "The magnetic order is undecided, since a rougher run with opposed spins, which are slight within the atomic spheres, ended near or below parallel spins and wasn't followed up. The values are for the lowest of the other states. The pairs that F bridges at over 140° are Cd–F–Cd at 4.45 Å (180°).", "No state is clearly lower than this one, of those found from seven collinear starts. The list's distances and energies, per Cd, are from rougher runs with fewer k-points, on the structure relaxed from parallel spins. With the full k-points, and relaxed only where that promised a gain, the best other state lies 34 meV per Cd higher. One rougher run, whose opposed spins are slight within the atomic spheres, ended 2.6 meV per Cd above parallel spins, and isn't counted among the other states. So parallel spins may lead by less or not at all.", "The ground state's Fermi level lies about 0.2 eV below a gap of about 5.0 eV, with 1 hole between them for every 15 atoms. It is a half-metal, with its gap in the majority spin."]}}